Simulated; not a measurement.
{"formula": "Ru7IrO16", "space_group": "Immm", "property": "plasma frequency and Fermi velocity", "method": {"name": "r²SCAN", "program": "The DFT code and BoltzTraP2 26.3.1", "known_error": "In our tests on 28 metals, its plasma frequencies missed the measured ones by 13% in the median and were mostly too high, most of all in the magnets Fe and FeSn, at 1.7 and 2.6 times the measured."}, "notes": ["BoltzTraP2 interpolated the bands from 2533 irreducible k-points. The sums over the Fermi surface are at 300 K, without spin–orbit coupling. The plasma frequency is Drude's, unscreened. All electrons are taken to have one mean free path λ, which isn't calculated. Correlations that make electrons heavier are left out.", "These are the figures of the magnetic order that is given, and can change much with that order.", "The remaining notes are on the crystal's structure and ground state.", "Without a U, r²SCAN can turn an insulating oxide or halide with moments into a metal.", "The magnetic orders were compared without spin–orbit coupling, which is strong on Ru, and can change which is lowest.", "r²SCAN can give a metal moments that are too large, or that the real one lacks, and can choose the wrong order."], "structure": {"cell": {"a": 6.351, "b": 6.353, "c": 12.48}, "sites": [["Ru", "2a", 0, 0, 0], ["Ru", "4i", 0, 0, 0.2495], ["Ru", "4j", 0.5, 0, 0.1246], ["Ru", "4j", 0.5, 0, 0.3746], ["Ir", "2c", 0.5, 0.5, 0], ["O", "4e", 0.3042, 0, 0], ["O", "4f", 0.1944, 0.5, 0], ["O", "8l", 0, 0.1956, 0.1251], ["O", "8l", 0, 0.1943, 0.3746], ["O", "8m", 0.3055, 0, 0.2497]], "relaxed_in": "r²SCAN", "starting_structure": "an ordered model of a disordered alloy, made by putting other elements into a structure from the Materials Project or the Crystallography Open Database and relaxing it with the learned potential PET-OMat"}, "values": {"plasma_frequency_eV": 2.25, "rms_fermi_velocity_1e5_m_per_s": 2.43, "resistivity_times_mean_free_path_1e-16_ohm_m2": 26.5, "lowest_plasma_frequency_eV": 2.23, "highest_plasma_frequency_eV": 2.27, "resistivity_times_mean_free_path_along_best_axis_1e-16_ohm_m2": 24.9, "resistivity_times_mean_free_path_along_worst_axis_1e-16_ohm_m2": 27.7, "spin_polarisation_of_current_percent": -29}, "ground_state": {"method": "r²SCAN", "program": "dft", "energy_above_hull_meV_per_atom": 0, "magnetic_order": "ferrimagnetic"}, "notes_on_the_results": {"notes": ["The plasma frequency is 2.27 eV along b, 2.25 along a and 2.23 along c, with a root mean square of 2.25.", "The resistivity times λ is 24.9 × 10⁻¹⁶ Ω m² along a, 26.9 along c and 27.7 along b, with a harmonic mean of 26.5.", "The mean plasma frequency is 1.34 eV for the majority spin and 1.80 eV for the minority spin, which add in squares. In these sums the two spins have 0.16 and 0.18 states per eV and atom, with root-mean-square velocities of 2.14 and 2.66 × 10⁵ m/s. With one relaxation time, the current's spin polarisation is 29%, in favour of the minority spin."]}, "run_times": {"this_property": ["r²SCAN single point with band energies, 15 runs (24 atoms, 360 k-points, spin-polarised): from 28 s (bands at 59 k-points) to 2.5 min (bands at 320 k-points) on 16 vCPUs, summing to 19 min.", "BoltzTraP2, band interpolation and Boltzmann transport, 5 runs (24 atoms, 19 bands): from 8 s (59 irreducible k-points) to 51 s (2,533 irreducible k-points) on 4 vCPUs (AMD EPYC), summing to 92 s.", "Together these used 5.1 vCPU-hours."]}}